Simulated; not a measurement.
{"film": "amorphous In–Hf oxide (In:Hf = 5:1)", "defect": "one added H", "series": "Added H atoms in amorphous In–Hf oxide (In:Hf = 5:1), from site to site", "method": "Plane-wave PAW DFT in our DFT code, at the one k-point (¼, ¼, ¼) and at the film's own fixed lattice. r²SCAN found the structures, with the middle of a smooth cutoff at 330 eV in the searches and then at 540 eV. HSE06, DD-PBE0 and HISS are single points at those structures, at 510 eV. DD-PBE0 has 1/ε∞ = 0.243 of exact exchange, by the film's calculated ε∞, and HISS is a double range-separated hybrid. An even number of electrons was relaxed without spin, and then tested for a lower magnetic state in r²SCAN, but in the hybrids only at saddles with a narrow gap. \"HSE06, relaxed\" is no single point, but has each structure converged again in HSE06. At each charge DFT relaxed starting structures about the site, and for a full shell that stayed there a learned potential proposed more. The lowest form at the site was taken, which needn't be the lowest in the cell. Where hops were searched, it then settled, step by step, into any lower minimum that it reaches with its electrons kept, either over less than 0.2 eV or, if that minimum is no hop away, by a way no higher than its lowest hop. Values are for the settled form unless they say otherwise. H was searched throughout one sphere, of radius 3.5 Å about an O, so its forms lie at different places. At +1 it's a hydroxyl. At −1 it was searched as H⁻ on metal, and separately as a hydroxyl beside two electrons that metals trap within 4.2 Å of the H, and a level takes the lower of those in each method unless it says otherwise. That second search mostly began by drawing two metals together as the O between them made way, or by making room for a lone pair on any Sn, Sb or Ge. It had no learned potential, hops or settling, so how fast its form arises is unknown, and charge 0 wasn't started from it. A formation energy has the Fermi level at the conduction edge, counts O from ½O₂ and H from ½H₂ at rest, and has Kumagai and Oba's correction for a charge's images. A level (q/q′) is the Fermi level at which those charges tie. Levels are counted from the same method's conduction edge in the perfect cell, with its atoms at rest, so a negative one is in the gap and a positive one in the band. That edge is at Γ, from a 2×2×2 mesh. Electrons that spread over more than a quarter of the atoms are the band's, and give no value. Atoms' shares and charges, lengths and harmonic wavenumbers are r²SCAN's. A free energy adds the ideal gas and three modes for each atom that comes or goes, and no other change in the film's vibrations or edges. To see whether the glass itself had relaxed, each full shell's form was undone, with any missing O put back in the best of up to 25 holes. A form one hop away wasn't, and may include such a gain. It's the end of one of the lowest few hops, and others may end lower. A metal counts as bonded to O and to H within 2.65 and 2.45 Å for In and 2.75 and 2.45 Å for Hf. A bond to O is broken or made if it passes that by 0.15 Å on both sides. Coordinates are in Å from the O, the vacant site, the H or the middle of two H.", "film's_making": "The film is modelled by 6 cubic and periodic cells of 155 atoms, with no surface and no hydrogen of their own. They're fully oxidised (In at +3, Hf at +4), so no cation dopes them, and they have no carriers. A learned potential cooled each from a melt, at 30 K/ps from 1,900 to 700 K, at no pressure. Its cations began mixed at random, and cells so small can't show whether they would separate. 5 more of this film's cells were dropped for beginning to crystallise. r²SCAN relaxed the cells to zero pressure, though a cube keeps a shear stress, mostly of 1 to 2 GPa, and aged them: it put a vacancy (neutral, and +2) or a proton at each O, or a hydride beside each metal atom, relaxed, undid that and relaxed again, and kept forms that were over 0.04 eV lower with no O–O or metal–metal bond. A wider search can still find lower ones. A sputtered or ALD film isn't made so, and its structure may differ.", "known_errors": "A random sample of defects was repeated, across some tens of amorphous oxides of In or Sn with various other cations. At the same structures, 34 r²SCAN levels differed in VASP by 0.03 eV, and 70 formation energies by 0.05 (root mean squares; 2 and 4% of the gap). From each method's conduction edge, 136 levels lay on average 0.53 eV higher in r²SCAN than in the RPA with G₀W₀'s edge, and 0.38 higher in HSE06 (20 and 14% of G₀W₀'s gap). DD-PBE0's and HISS's differed from the RPA's by 2 and 4% of it (root mean squares), though their gaps are 19 and 23% wider. None of those was a one-electron level, or that of a hydroxyl's own search. At 16 sites in ten oxides with other cations than In, Ga and Zn, about 50% more starts were added to r²SCAN's search for a hydroxyl at −1. Fourteen kept their energy within 0.05 eV. One came out 0.09 eV higher, and one 0.74 lower, which lowers its level by about a third of r²SCAN's gap. The following tests are of the same methods in amorphous In–Ga–Zn oxides. At 34 sites r²SCAN's search was repeated with twice the effort and another seed. Of their 60 forms, 49 kept their energy within 0.05 eV. Seven came out lower, by up to 0.4 eV (about 30% of r²SCAN's gap), and four higher, by up to 0.75. Forms in five compositions were relaxed again in cells eight times as large, in r²SCAN at the lower cutoff and with no new search. Some bare vacancies then gave their electrons to the band, and fell by 0.4 to 1.5 eV (30% of r²SCAN's gap or more), so the small cell can hold forms that a film wouldn't. They were all three neutral ones whose filled level lay within 0.3 eV of the conduction edge, three of 13 from there to 0.7, and seven of nine at +1 within 0.6, but none of 13 deeper forms. With electrons kept at the defect, 39 levels moved by 0.05 eV (root mean square; 4% of that gap), and 81 formation energies by 0.06, but 20 others, in which more than five atoms move over 0.5 Å, by 0.18 (15%). Those tests were made before the hydroxyl was searched at −1. With about twice the starts its energy stayed within 0.05 eV at 17 of 24 sites, fell at six, by up to 0.3 eV (about 25% of r²SCAN's gap), and rose at one, by 0.4. A site then also starts from the whole cell's other minima, which lowered about one in eight, by a median of 0.3 eV and up to 1.2. Others may be missed by as much. In cells eight times as large, 20 forms with two electrons trapped beside one H were relaxed again too. Five of the nine whose filled level lay over r²SCAN's conduction edge or within 0.3 eV of it gave them to the band, but none of 11 deeper ones. With their electrons kept, their levels moved by 0.05 eV (root mean square; 3% of r²SCAN's gap). With the hydroxyl, 13 r²SCAN levels differed in VASP by 0.02 eV (2% of the gap), and 11 lay on average 0.57 eV over the RPA's, HSE06's 0.36 over, DD-PBE0's 0.04 under and HISS's 0.06 over (19, 12, 1 and 2% of G₀W₀'s gap). The correction for images puts its whole charge at the H, which by a model of two point charges lowers its level by about 0.02 eV.", "lab_check": "Nothing that this method gives for defects in this film has been checked against measurements. Against six measured amorphous oxides with Sn or Mg, HSE06's gaps were on average 31% too narrow, and HISS's and DD-PBE0's 12 and 15% off (root mean squares). What follows is of the same method in oxides of In, Ga and Zn alone. We found no measured thermodynamic level or formation energy of this defect in an amorphous film, so those and their trends with composition are unchecked. r²SCAN and HSE06 make H a shallow donor in crystalline ZnO, In₂O₃ and β-Ga₂O₃, as H or muonium is observed to be, while DD-PBE0 and HISS put its (+1/−1) level 0.3 eV under β-Ga₂O₃'s conduction edge. In dense amorphous InGaZnO₄ each method makes the lowest H⁺ stabler than the lowest H⁻ up to the conduction edge, in all eight cells, and in HSE06 no neutral atom was stable at any of 58 sites, as measured carriers and muons imply. A hydroxyl beside two trapped electrons, which was searched after that check, is stabler than the cell's lowest H⁺ at the edge in one of them in DD-PBE0 and HISS, and in none in r²SCAN or HSE06. With no bar set, H⁻'s filled level there (at the 50 or so sites where it stood out from the valence band) was on average 27% shallower in HSE06 than a measured state that grows with H but may be OH's, and 3 to 6% deeper in HISS and DD-PBE0. Five of hydrogen's harmonic wavenumbers in crystalline ZnO and In₂O₃ were 5.3% from measured ones in r²SCAN (root mean square, with the stretches' anharmonicity taken out), which just misses our bar of 5%. HSE06's gap of amorphous InGaZnO₄ is 21% under measured ones, and DD-PBE0's and HISS's are 8 to 9% over.", "cell": {"atoms": "In50 Hf10 O95", "side_Å": 12.64, "film's_density_g/cm³": 7.47}, "site": "cell 1, site 90, an O that was chosen at random, apart from its cell's others", "cell's_gap_eV": {"r²SCAN": 1.62, "HSE06": 2.54, "DD-PBE0": 3.18, "HISS": 3.42, "HSE06, relaxed": 2.63}, "calculated_static_permittivity_in_the_correction": 18.2, "charges": [{"charge": "+1", "starting_structures": "59, of which 16 went to another place or bonding", "hydrogen_is": "a hydroxyl", "hydrogen": [{"nearest_O_Å": 0.976, "next_O_Å": 1.92, "between_those_O_Å": 2.87, "nearest_O's_metals": "In at 2.09 Å (6 O), In at 2.24 Å (6 O)", "Bader_charge_e": 0.58}], "from_the_chosen_site_Å": 3.53, "film's_change": {"furthest_move": "In by 0.69 Å", "move_over_0.5_Å": "1 In and 1 O", "bonds_broken": "1 In–O", "bonds_made": "1 In–O"}, "atoms_within_3.5_Å_xyz": "H 0.00 0.00 0.00; O -0.39 0.18 0.88; O 1.12 -0.53 -1.46; In 1.71 1.42 -0.97; In -1.39 -1.61 1.28; O -1.14 -2.26 -0.91; O -0.19 2.46 -1.30; In 1.18 -2.46 -0.71; O 0.99 -2.31 1.37; In 0.24 1.67 2.43; O 1.38 2.62 0.90; O -2.66 0.81 -1.38; O 2.97 0.70 0.95; In -2.08 2.47 -0.17; In 2.38 -1.02 2.15; In -2.22 -1.01 -2.40", "H's_wavenumbers_cm⁻¹": [3491, 1147, 575], "formation_energy_eV": {"r²SCAN": -0.64, "HSE06": -0.52, "DD-PBE0": -0.23, "HISS": -0.2, "HSE06, relaxed": -0.48}, "of_which_the_images'_correction_in_r²SCAN_eV": 0.07}, {"charge": "0", "searched_without": "any start from the hydroxyl beside trapped electrons, which with one electron may be a form too, and the lowest", "starting_structures": "2, of which 1 trapped their charge elsewhere in the film and 1 gave electrons to the conduction band", "no_form": "r²SCAN found none here, and the hybrids weren't tried."}, {"charge": "−1", "searched_as": "H⁻ on metal", "starting_structures": "45, of which 10 gave electrons to the conduction band and 6 went to another place or bonding", "hydrogen_is": "H on metal", "hydrogen": [{"nearest_O_Å": 2.468, "its_metals": "In at 1.72 Å (3 O), In at 2.04 Å (6 O)", "Bader_charge_e": -0.35}], "from_the_chosen_site_Å": 2.76, "film's_change": {"furthest_move": "O by 1.80 Å", "move_over_0.5_Å": "8 O, 2 In and 1 Hf", "bonds_broken": "3 In–O and 1 Hf–O", "bonds_made": "5 In–O and 1 Hf–O"}, "atoms_within_3.5_Å_xyz": "H 0.00 0.00 0.00; In 0.66 0.70 -1.43; In -1.95 0.18 0.57; O -1.16 -1.64 1.43; O 0.70 -2.49 -1.11; O -1.28 2.35 0.95; O -2.18 0.63 -1.76; O 1.25 2.46 0.96; O 0.84 0.19 2.86; O 2.92 -1.13 0.35; O -0.26 2.36 -2.27; Hf -0.21 -3.28 0.55; Hf 0.02 2.04 2.64; O 2.68 1.28 -1.55; O -1.78 0.79 2.82; O 1.05 -0.18 -3.26", "H's_wavenumbers_cm⁻¹": [1773, 810, 543], "formation_energy_eV": {"r²SCAN": 1.26, "HSE06": 1.02, "DD-PBE0": 0.74, "HISS": 0.56}, "of_which_the_images'_correction_in_r²SCAN_eV": 0.07, "a_lower_form_one_hop_away": {"hop": "from H on metal to a hydroxyl", "barrier_in_r²SCAN_eV": 0.32, "formation_energy_eV": {"r²SCAN": 0.48, "HSE06": 0.21, "DD-PBE0": -0.07, "HISS": -0.08, "HSE06, relaxed": 0.15}}}, {"charge": "−1", "searched_as": "a hydroxyl beside two trapped electrons", "starting_structures": "90, of which 50 gave electrons to the conduction band, 13 went to another place or bonding and 6 trapped their charge elsewhere in the film", "hydrogen_is": "a hydroxyl", "hydrogen": [{"nearest_O_Å": 0.981, "next_O_Å": 1.77, "between_those_O_Å": 2.65, "nearest_O's_metals": "In at 2.23 Å (6 O), In at 2.23 Å (6 O), In at 2.45 Å (7 O)", "Bader_charge_e": 0.59}], "trapped_electrons": {"of_the_highest_filled_level": "In with 3 O has 25% (and gains 0.68 e), In with 6 O has 16% (and gains 0.42 e)", "closest_of_those_metals": "In–In at 2.88 Å, against 3.27 in the perfect film"}, "from_the_chosen_site_Å": 2.06, "film's_change": {"furthest_move": "O by 2.04 Å", "move_over_0.5_Å": "10 O, 3 In and 1 Hf", "bonds_broken": "2 In–O and 1 Hf–O", "bonds_made": "5 In–O and 1 Hf–O"}, "atoms_within_3.5_Å_xyz": "H 0.00 0.00 0.00; O -0.47 0.06 -0.86; O 1.54 0.12 0.88; In 1.88 0.00 -1.56; In -2.17 1.48 -0.58; In -0.86 -1.95 -1.75; Hf 0.79 -0.74 2.56; O -2.17 1.16 1.58; O -1.01 -1.72 2.23; O -2.20 -2.31 -0.09; O 0.93 -1.52 -2.72; In -2.79 -0.84 1.44; O 2.10 2.26 -1.30; O 0.25 -3.32 -0.44; O -1.19 3.23 -0.13", "H's_wavenumbers_cm⁻¹": [3409, 985, 782], "trapped_electrons'_Kohn–Sham_level_eV": {"r²SCAN": -0.65, "HSE06": -1.19, "DD-PBE0": -1.82, "HISS": -1.69, "HSE06, relaxed": -1.26}, "formation_energy_eV": {"r²SCAN": 0.54, "HSE06": 0.35, "DD-PBE0": 0.07, "HISS": 0.16, "HSE06, relaxed": 0.3}, "of_which_the_images'_correction_in_r²SCAN_eV": 0.09, "relaxed_at_+1,_in_r²SCAN_at_the_lower_cutoff": {"over_the_form_given_at_+1_eV": 1.45, "film's_furthest_atom_from_its_first_place_Å": 2.01}}], "level_(+1/−1)_from_the_conduction_edge_eV": {"r²SCAN": 0.59, "HSE06": 0.43, "DD-PBE0": 0.15, "HISS": 0.18, "HSE06, relaxed": 0.39}, "that_level_with_each_form_at_−1_eV": {"searched as H⁻ on metal": {"r²SCAN": 0.95, "HSE06": 0.77, "DD-PBE0": 0.48, "HISS": 0.38}, "searched as a hydroxyl beside two trapped electrons": {"r²SCAN": 0.59, "HSE06": 0.43, "DD-PBE0": 0.15, "HISS": 0.18, "HSE06, relaxed": 0.39}}, "that_level_with_the_lower_forms_one_hop_away_eV": {"r²SCAN": 0.56, "HSE06": 0.37, "DD-PBE0": 0.08, "HISS": 0.06, "HSE06, relaxed": 0.32}, "stable_charge_at_the_conduction_edge,_before_any_hop": {"r²SCAN": "+1", "HSE06": "+1", "DD-PBE0": "+1", "HISS": "+1", "HSE06, relaxed": "+1"}, "those_methods_agree_on_it": true, "notes": ["At charge +1, it settled outside the places or the bonding that were searched, and the values are for where it went.", "In the first form at −1, relaxing in HSE06 led to another structure, with a move of 0.6 Å, so that has no value.", "In the first form at −1, the film doesn't go back once the defect is undone, but in r²SCAN stays 1.72 eV over where it began.", "In the second form at −1, the film doesn't go back once the defect is undone, but in r²SCAN stays 1.69 eV over where it began."], "note_on_the_runs": "A run of rough relaxations has up to four, with the time of all and the steps of the longest.", "run_times": ["rough r²SCAN relaxations of a search, in our DFT code, 59 runs (155 to 156 atoms): 103 to 2,377 s each on 4 vCPUs (AMD EPYC, Intel Xeon).", "relaxations with a learned potential, and not DFT, 2 runs (156 atoms): 7 to 8 s each on one shared H100.", "r²SCAN relaxation and single point, in our DFT code, 6 runs (155 to 156 atoms): 309 to 1,240 s each on 8 vCPUs (AMD EPYC, Intel Xeon).", "single points in HSE06, DD-PBE0, HISS, with the search for lower states, in our DFT code, 3 runs (156 atoms): 769 to 1,069 s each on 16 vCPUs (AMD EPYC).", "HSE06 relaxation and single point, in our DFT code, 3 runs (156 atoms): 533 to 1,061 s each on 16 vCPUs (AMD EPYC, Intel Xeon).", "r²SCAN force constants by finite differences, in our DFT code, 3 runs (156 atoms): 358 to 1,040 s each on 8 vCPUs (AMD EPYC, Intel Xeon).", "the molecule H₂ in each method, in our DFT code (2 atoms): 69 s on one H200.", "single points in HSE06, DD-PBE0, HISS, with the search for lower states, in our DFT code (155 atoms): 44 s on one H100.", "HSE06 relaxation and single point, in our DFT code (155 atoms): 23 s on one H100.", "single points in r²SCAN, HSE06, DD-PBE0, HISS, with the search for lower states, in our DFT code (155 atoms): 121 s on one H100.", "single points in HSE06, with the search for lower states, in our DFT code (155 atoms): 41 s on one H100."]}